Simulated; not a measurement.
{"formula": "Rb2NaMoF6", "space_group": "Fm-3m", "property": "band gap and magnetic moments under pressure", "method": {"name": "r²SCAN+U (U = 2.7 eV on Mo), from cells of slightly less and more volume with the shape and atoms relaxed, at 0 K", "program": "dft", "known_error": "In our tests of r²SCAN on nine mostly stiff crystals without moments, the gap's dE/d ln V was on average 1.0 eV from the measured one and its dE/dP 7 meV per GPa, though a soft crystal's error per GPa can be many times that, and those tests say nothing of a magnet's slopes."}, "notes": ["The remaining notes are on the crystal's structure and ground state.", "The gap in r²SCAN+U may be too narrow, but a U on Mo or W can also open a gap in a crystal that is really a metal.", "r²SCAN+U can choose the wrong magnetic order, or give one to a crystal that really has none."], "caution": "The crystal's structure or ground state is in some doubt; see the notes after the results.", "structure": {"cell": {"a": 8.618}, "sites": [["Rb", "8c", 0.25, 0.25, 0.25], ["Na", "4a", 0, 0, 0], ["Mo", "4b", 0.5, 0.5, 0.5], ["F", "24e", 0.2607, 0, 0]], "relaxed_in": "r²SCAN+U (U = 2.7 eV on Mo)", "starting_structure": "a measured one from the Crystallography Open Database"}, "values": {"gap_slope_with_pressure_meV_per_GPa": 77.9, "gap_slope_with_log_volume_eV": -3.58, "least_direct_gap_slope_with_log_volume_eV": -4.12, "log_moment_slope_with_log_volume": 0.01, "hydrostatic_bulk_modulus_GPa": 46.0}, "ground_state": {"method": "r²SCAN+U", "program": "dft", "energy_above_hull_meV_per_atom": 0, "band_gap_eV": 4.61, "magnetic_order": "ferromagnetic", "kind_of_order_is_decided_in_this_method": false}, "notes_on_the_results": {"notes": ["With 2% less and more volume (steps of 0.02 in ln V), and the shape and atoms relaxed, in the same magnetic order, the pressure changes by +0.98 and −0.86 GPa, which is a bulk modulus of 46.0 GPa.", "The r²SCAN+U gap changes by +71 meV when squeezed and by −72 meV when stretched, so dE/d ln V is −3.58 eV and dE/dP is 77.9 meV per GPa.", "The least direct gap changes by +82 meV when squeezed and by −83 meV when stretched, so its dE/d ln V is −4.12 eV and its dE/dP is 89.5 meV per GPa.", "The integral of the spin density's size, which is 0.31 μB per atom, changes by −0.03% when squeezed and by +0.03% when stretched, so d ln m/d ln V is 0.01. The net moment doesn't change.", "The remaining notes are on the crystal's structure and ground state.", "The magnetic order is undecided, since the lowest states are too close to rank with confidence.", "The gap depends on the order: in r²SCAN+U and on the same k-points, another state, with opposed spins and no net moment, has a gap that is 0.12 eV wider."]}, "run_times": {"this_property": ["r²SCAN+U relaxation in a fixed cell, 3 runs (10 atoms, 6×6×6 k-mesh, spin-polarised): from 8 s (2 steps) to 12 s (3 steps) on 16 vCPUs (AMD EPYC), summing to 29 s.", "r²SCAN+U single point with band energies, 3 runs (10 atoms, 6×6×6 k-mesh, spin-polarised): from 13 s to 14 s (both of those: bands at 23 k-points) on 4 vCPUs (AMD EPYC), summing to 41 s.", "Together these used 10 vCPU-minutes."]}}